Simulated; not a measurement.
{"formula": "Sr6As2NS", "space_group": "P2_1/c", "property": "Bader charges", "method": {"name": "r²SCAN+rVV10, with Bader's analysis of the density", "program": "our DFT code", "known_error": "In our tests on over 100 crystals, our DFT code's and VASP's mean charges of an element differed by 0.01 e in the median, and by about 0.3 e at most, in perchlorates, where our DFT code's match a calculation with all the electrons."}, "notes": ["Sites are numbered by element in the order of the structure's list, and are given only where an element's atoms differ by 0.05 e or more.", "A Bader charge is not an oxidation state: in a salt it's usually smaller, and in an alloy it also counts how the atoms share the space.", "Our own script averages the atoms' charges, and gives any maximum of the density on a bond between two like atoms of a non-metal or metalloid to those atoms.", "Electrons between the atoms, as in an electride, count as an atom's unless the density has a maximum there."], "caution": "The crystal's structure or ground state is in some doubt; see the notes after the results.", "structure": {"cell": {"a": 7.08, "b": 7.965, "c": 12.489, "beta": 124.22}, "sites": [["Sr", "4e", 0.1144, 0.042, 0.2337], ["Sr", "4e", 0.2284, 0.7085, 0.0604], ["Sr", "4e", 0.3596, 0.175, 0.059], ["As", "4e", 0.2889, 0.0926, 0.7487], ["N", "2a", 0, 0, 0], ["S", "2d", 0.5, 0, 0.5]], "relaxed_in": "r²SCAN+rVV10", "starting_structure": "a calculated one from the Alexandria database"}, "values": {"mean_charges_e": {"Sr": 1.34, "As": -2.17, "N": -2.05, "S": -1.64}, "charges_of_unlike_sites_e": {"Sr1": 1.3, "Sr2": 1.35, "Sr3": 1.36}, "mean_basin_volumes_Å3": {"Sr": 22.1, "As": 50.2, "N": 23.0, "S": 35.5}}, "ground_state": {"method": "r²SCAN+rVV10", "program": "our DFT code", "energy_above_hull_meV_per_atom": 77, "magnetic_order": "ferromagnetic", "kind_of_order_is_decided_in_this_method": false}, "notes_on_the_results": {"notes": ["The remaining notes are on the crystal's structure and ground state.", "The magnetic order is undecided, since a rougher run with opposed spins, which are slight within the atomic spheres, ended near or below parallel spins and wasn't followed up. DFT often gives a metal weak moments that the real one lacks, so this one's may not be real."]}, "run_times": {"this_property": ["Our DFT code, r²SCAN+rVV10 single point with Bader charges (20 atoms, 160 k-points, spin-polarised): 2.7 min on 16 vCPUs (Intel Xeon)."]}}